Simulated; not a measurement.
{"step": "SiH3OC(CH3)(CHC(CH3)(O))* → SiH2OC(CH3)(CHC(CH3)(O))* + H*", "face": "Ir(211)", "about": "Part of a network of reactions for the thermal atomic layer deposition of Ir on itself. The slab was cut from the crystal at rev-vdW-DF2's lattice (a = 3.859 Å), and is 8.5 Å thick, with its lowest 50% of atoms held. It has (111) terraces three atoms wide, between (100) steps. In rev-vdW-DF2's tests of this slab with Cl, CO and an adatom, a finer k-mesh than the energies' moved an energy of adsorption by up to 0.008 eV (0.4%), a wider cell (where the site was the same) by 0.009 eV (0.5%), and more held layers by 0.02 eV (1.2%), where the percentages are of those energies' mean size.", "method": "Plane-wave PAW DFT in our DFT code. rev-vdW-DF2 made the structures and vibrations, from starts that learned potentials proposed, and r²SCAN+rVV10, optB88-vdW and RPBE are single points on those structures. optB88-vdW is close kin to rev-vdW-DF2, so their agreement shows little, and RPBE has no dispersion, so it binds large fragments too weakly. A star marks what is adsorbed. Each fragment is alone in its cell on a clean face, where a film that grows is crowded and rough. Energies are electronic, with no zero-point energy unless they say so. The slab is Ir72, with its lowest 36 atoms held, in a cell of 1.09 nm² by 25 Å, with a dipole correction. Its k-mesh is 2×2 shifted for structures and 3×3 shifted for energies, which are extrapolated from a Gaussian smearing of 0.2 eV. Each energy had a search for lower electronic states. rev-vdW-DF2's also tested for a magnet, and the other methods have spin only where it found one. Wavenumbers are with the slab held still, so by the reduced mass the stretch of a bond to one of its atoms is too low, by up to about half where that atom is much the lighter. Reactants and products are each at their lowest found, and apart, from runs that aren't among those timed here. For a metal complex that any cycle doses, a whole silane, H2, O2, O3 and N2O, that is only among the forms in which it lands from the gas. Free molecules and solids were relaxed in rev-vdW-DF2 too, in cells and meshes of their own, and each method has one cutoff for them and the slab. Atoms count as bonded within 1.22 times the sum of their covalent radii plus 0.1 Å, and hollows of different stacking aren't told apart.", "search": "The learned potential PET-MAD began 18 scans and 40 guesses with the bonds half made, and refined the lowest, which it also tried at 24 other places. Another learned potential climbed from 32 copies of the lowest tops. A second search began from a low pose of SiH3OC(CH3)(CHC(CH3)(O))* that DFT had relaxed. DFT tried 4 of the lowest paths, and a lower one may exist. Moves between sites and conformers are taken to be faster than the step. One calculator jumped between all these structures, which is the likely cause of any warning on its trajectory's energy.", "known_errors": ["Against 15 barriers of small molecules on Ru, Rh, Ir and NiAl, derived from measurements (three are those of functionals that match molecular beams, one of them RPBE), the mean absolute error was 0.41 eV (46% of the mean size) in rev-vdW-DF2, 0.50 (55%) in r²SCAN+rVV10, 0.35 (39%) in optB88-vdW and 0.16 (18%) in RPBE. On average rev-vdW-DF2 put the 7 from the gas 0.56 eV (77%) too low, the 5 splittings on the surface 0.29 eV (31%) too low and the 3 recombinations 0.28 eV (22%) too high. In rev-vdW-DF2, 29 differences between them of over 0.2 eV (0.87 on average) were 58% off, and 86% had the right sign. So rev-vdW-DF2 missed our pass mark (0.2 eV and 25%, with differences under 50% off and 85% right in sign). RPBE met it. Trends between faces are barely tested. No measured case had a halogen, a precursor or a large ligand, or was on Mo or a silicide.", "A random 162 steps were searched again on PET-MAD alone, about three times as hard and from another seed. In rev-vdW-DF2 its top was over 0.1 eV lower (about 14% of a typical barrier) in 24, and that much higher in 11. Only 10 of the lower ones were converged saddles that lead to the products, and those were at most 0.5 eV lower.", "As a test of the program alone, VASP made r²SCAN+rVV10 single points on the same structures for 1099 steps of smaller fragments without spin. Its barriers differed from our DFT code's by a mean 0.004 eV (0.6% of their mean size), and by at most 0.03."], "outcome": "The top is a saddle that was converged on DFT's forces, with a negative curvature along its mode. DFT relaxations from its two sides gave the structures before and after it. Those could stop at 0.05 eV/Å, so either may be a shelf and no true minimum. The saddle's mode hardly changes the reacting Si–H distance, so it's mainly another motion, such as a turn, a slide or an approach to the slab.", "top_above_the_reactants_eV": {"rev-vdW-DF2": 0.2, "r²SCAN+rVV10": 0.19, "optB88-vdW": 0.24, "RPBE": 0.35, "range": "0.16 eV, 65% of their mean size (0.05 eV without RPBE)"}, "top_above_the_free_molecule_eV": {"rev-vdW-DF2": -2.61, "r²SCAN+rVV10": -3.13, "optB88-vdW": -2.56, "RPBE": -0.68, "range": "2.45 eV, 109% of their mean size (0.57 eV without RPBE)", "signs": "agree"}, "reaction_energy_eV": {"rev-vdW-DF2": -1.67, "r²SCAN+rVV10": -1.83, "optB88-vdW": -1.59, "RPBE": -1.69, "range": "0.24 eV, 14% of their mean size (0.24 eV without RPBE)", "signs": "agree"}, "rates": {"about": "By transition-state theory, at kT/h over the highest in free energy of the top and the two sides, with no tunnelling, diffusion or count of equivalent paths. Where two fragments meet, a constant is per site, and is to be multiplied by both coverages. The adsorbate's atoms vibrate harmonically on a rigid slab, with imaginary modes and those under 50 cm⁻¹ raised to that, which understates the entropy of what is loosely bound.", "°C": [200, 300, 400], "forward": {"rev-vdW-DF2_zero_point_change_to_the_top_eV": -0.04, "rev-vdW-DF2_prefactor_over_the_top_at_300_°C_per_s": "1.2e+12", "log10_rate_constant_per_s": {"rev-vdW-DF2": [10.3, 10.6, 10.8], "r²SCAN+rVV10": [10.4, 10.7, 10.9], "optB88-vdW": [9.9, 10.2, 10.5], "RPBE": [8.7, 9.3, 9.7], "range": [1.7, 1.4, 1.2], "range_without_RPBE": [0.5, 0.5, 0.4]}}, "backward": {"rev-vdW-DF2_zero_point_change_to_the_top_eV": 0.0, "rev-vdW-DF2_prefactor_over_the_top_at_300_°C_per_s": "1.4e+12", "log10_rate_constant_per_s": {"rev-vdW-DF2": [-7.8, -4.3, -1.8], "r²SCAN+rVV10": [-9.4, -5.6, -3.0], "optB88-vdW": [-7.4, -4.0, -1.6], "RPBE": [-9.6, -5.8, -3.1], "range": [2.2, 1.8, 1.5], "range_without_RPBE": [2.0, 1.6, 1.4]}}, "from_the_gas": {"about": "Of an ideal gas that is trapped at every collision, and then either leaves or takes this step, on 15 sites a nm².", "collisions_per_site_and_s_at_10_Pa": [7100.0, 6400.0, 5900.0], "log10_chance_per_collision": {"rev-vdW-DF2": [0.0, 0.0, 0.0], "r²SCAN+rVV10": [0.0, 0.0, 0.0], "optB88-vdW": [0.0, 0.0, 0.0], "RPBE": [-0.2, -1.1, -1.9], "range": [0.2, 1.1, 1.9], "range_without_RPBE": [0.0, 0.0, 0.0]}}}, "in_rev-vdW-DF2": {"apart": {"SiH3OC(CH3)(CHC(CH3)(O))*": "C to 1 Ir (×3); O to 1 Ir (×2)", "SiH2OC(CH3)(CHC(CH3)(O))*": "O to 1 Ir; C to 1 Ir (×2); Si to 1 Ir", "H*": "H to 2 Ir"}, "along_the_path": {"before": {"eV_against_the_top_on_the_structures_mesh": -0.01, "parting_Si15–H18_Å": 1.56, "bonded": "C to 1 Ir (×3); O to 1 Ir; H to 1 Ir"}, "top": {"eV_against_the_top_on_the_structures_mesh": 0.0, "parting_Si15–H18_Å": 1.59, "bonded": "C to 1 Ir (×3); O to 1 Ir; H to 1 Ir"}, "after": {"eV_against_the_top_on_the_structures_mesh": -0.74, "parting_Si15–H18_Å": 2.72, "bonded": "C to 1 Ir (×3); O to 1 Ir; Si to 1 Ir; H to 2 Ir"}}, "at_the_top": {"bonds_to_the_slab_Å": {"C5–Ir(s)": [2.15], "O6–Ir(s)": [2.08], "C7–Ir(s)": [2.2], "C9–Ir(s)": [2.14], "H18–Ir(s)": [1.77]}, "own_bonds_Å": {"C1–C5": 1.51, "C5–O6": 1.33, "C5–C7": 1.49, "C7–C9": 1.44, "C9–C10": 1.5, "C9–O14": 1.42, "O14–Si15": 1.67, "Si15–H16": 1.49, "Si15–H17": 1.48, "Si15–H18": 1.59}, "bader_charge_e": -0.24, "bader_charges_e": {"C1": 0.02, "C5": 0.6, "O6": -0.99, "C7": -0.11, "C9": 0.39, "C10": 0.04, "O14": -1.33, "Si15": 2.72}, "work_function_eV": {"clean": 5.53, "with_it": 4.66}, "d_band_centre_of_the_bonded_atoms_when_clean_eV": -2.03, "largest_move_of_a_slab_atom_Å": 0.17, "wavenumbers_cm-1": "39i 68 82 103 134 153 175 193 203 212 237 297 330 351 382 424 450 482 494 539 579 676 693 744 808 864 870 890 953 989 995 1017 1023 1085 1153 1262 1292 1344 1356 1379 1410 1413 1421 1431 1695 2136 2232 2912 2918 2982 2991 3002 3017 3049", "structure_Å": "C1 0.00 0.00 2.49; H2 -1.01 0.43 2.38; H3 0.72 0.65 1.97; H4 0.27 -0.03 3.56; C5 0.03 -1.40 1.94; O6 -1.03 -2.18 2.11; C7 1.37 -2.01 1.70; H8 2.11 -1.24 1.45; C9 1.88 -3.29 2.12; C10 1.20 -4.18 3.11; H11 0.11 -4.15 2.96; H12 1.55 -5.22 2.99; H13 1.43 -3.85 4.13; O14 3.29 -3.42 2.21; Si15 4.53 -2.31 2.12; H16 4.44 -1.38 3.28; H17 5.79 -3.09 2.06; H18 4.31 -1.23 0.97; Ir(s) -0.96 -1.78 0.06; Ir(s) 1.25 -3.49 0.09; Ir(s) 5.02 -0.92 -0.62"}}, "notes": ["SiH3OC(CH3)(CHC(CH3)(O))* is taken as it lands from the gas, with no full bond from its Si to the slab. A form with one may be much lower, and may be the one in which it lands on another face."], "doubts": ["Some of these results are doubtful; see the notes after them."], "notes_on_the_results": {"doubts": ["SiH2OC(CH3)(CHC(CH3)(O))* has a pose 0.67 eV lower in rev-vdW-DF2 that counts as broken, though its Si–H distance is only 2.13 Å, so its energy depends on where a bond is taken to end.", "On PET-MAD the molecule broke as it landed in 98 of 112 tries, so it probably also has a faster way to split than this one."]}, "run_times": ["a search for a fragment's poses with the learned potential PET-MAD (90 atoms): 1,594 s on 16 vCPUs (AMD EPYC).", "a search for a step's saddles with the learned potential PET-MAD, 2 runs (90 atoms): 1,714 to 2,099 s each on 16 vCPUs (AMD EPYC).", "rev-vdW-DF2 search for a saddle and its ends in our DFT code, with the learned potential PET-MAD choosing the steps, 3 runs (90 atoms): 656 to 5,729 s each on 16 vCPUs (AMD EPYC, Intel Xeon).", "rev-vdW-DF2 relaxation of a slab in our DFT code (72 atoms): 37 s on 16 vCPUs (AMD EPYC).", "rev-vdW-DF2 single point on a slab in our DFT code, with a search for lower electronic states, 3 runs (72 to 90 atoms): 23 to 1,213 s each on 16 vCPUs (AMD EPYC, Intel Xeon).", "r²SCAN+rVV10 single point on a slab in our DFT code, with a search for lower electronic states, 2 runs (72 to 90 atoms): 120 to 248 s each on 16 vCPUs (AMD EPYC).", "optB88-vdW single point on a slab in our DFT code, with a search for lower electronic states, 2 runs (72 to 90 atoms): 48 to 90 s each on 16 vCPUs (AMD EPYC).", "RPBE single point on a slab in our DFT code, with a search for lower electronic states, 2 runs (72 to 90 atoms): 37 to 119 s each on 16 vCPUs (AMD EPYC, Intel Xeon).", "searches for saddles and their ends with a learned potential, and not DFT (90 atoms): 33 s on one shared H100.", "rev-vdW-DF2 force constants of an adsorbate by finite differences in our DFT code, 3 runs (90 atoms): 836 to 975 s each on 16 vCPUs (AMD EPYC, Intel Xeon)."]}